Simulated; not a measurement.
{"film": "amorphous In–Ga oxide (In:Ga = 3:1)", "defect": "one H in an oxygen vacancy", "method": "Plane-wave PAW DFT in VASP 6.6.1, with the potentials In_d, Ga_d_GW, Zn, O and H, at 450 eV, in a periodic amorphous cell of about 72 metal atoms, made self-consistent at the one k-point (¼, ¼, ¼). Each run begins with a rough one in PBEsol, which in a charged cell gives a BRMIX warning, as it starts from neutral atoms. Every run is a single point at a structure that r²SCAN relaxed in our DFT code, in a cell that a learned potential had quenched. A defect's structure is a minimum from a search about one site. It needn't be the lowest there, nor its charge the stable one. The cell has one defect for about 100 O, and a uniform background cancels any charge. Its O are matched to the perfect film's by the least movement, which also names any vacant site, and a distance from the defect is from the nearest of that site and its H. r²SCAN and LAK are meta-GGAs, and HSE06 is a screened hybrid. A shift is a core electron's binding energy, as XPS sees it, less its element's mean in the perfect cell. An initial-state shift has no hole, and is that of the depth of r²SCAN's 1s level, for the metals too. A shift with the hole comes from the cost in total energy of taking an electron from one atom's O 1s, In 3d, Ga 2p or Zn 2p shell and out of the cell, while the valence electrons relax, without spin, and the atoms and the other core electrons are held. That cost less the 1s level's depth is set against its mean over eight O, or two atoms of that metal, drawn at random from the perfect cell, and the difference is added to the initial-state shift. A defect's cell is aligned with the perfect one on the levels of the half of the atoms that lie furthest from the defect. The atoms described are any hydroxyl's O, the nearest metal to any H on metal and, where electrons are trapped, the nearby metal or pair of metals whose spheres gain most s electrons in r²SCAN. Beside an H, those must also match the metals that hold the electrons in our DFT code. If that leaves no O or no metal, the most changed one is added, which is that within 4 Å whose 1s level the defect moves most, up or down. In, Ga and Zn count as bonded to O within 2.65, 2.35 and 2.5 Å, and to H within 2.45, 2.2 and 2.25, and H to O within 1.3.", "film's_making": "The film is modelled by 8 cubic, periodic and stoichiometric cells of 180 atoms, with no surface and no hydrogen of their own. A learned potential cooled each from a melt, at 10 K/ps from 1,900 to 700 K, at no pressure. r²SCAN relaxed the cells to zero pressure, though a cube keeps a shear stress of about 1 GPa, and aged them: it put a vacancy (neutral, and +2) or a proton at each O, or a hydride beside each metal atom, relaxed, undid that and relaxed again, and kept any form that was over 0.04 eV lower with no O–O or metal–metal bond. A wider search can still find lower ones. A sputtered or ALD film isn't made so, and its structure may differ.", "known_errors": "An initial-state shift can have the wrong sign beside a defect: in our first 450 or so defects, r²SCAN's hole added 0.4 to 1.0 eV at a hydroxyl, and took 0.3 to 1.0 eV from a metal with trapped electrons, 0.2 ± 0.1 from a hydride's metal and 0.1 ± 0.2 from an O beside a vacancy. Beside a charged defect that was alone, with no free carriers, the shifts would be roughly 0.2 eV higher for each positive charge and lower for each negative one, which can be 100% of them, and that isn't added. The few drawn atoms leave the zero of the shifts with a hole unsure by about 0.04 eV, or 8% of a shift of 0.5 eV. In five defects' cells, a cutoff of 600 eV or four k-points moved r²SCAN's shifts by at most 0.01 eV, or 2% of their mean size. Between gases, such shifts were within about 5% of those of PySCF with all electrons, though each metal had only two or three gases. No larger cell was tried, and no second code has repeated a film.", "lab_check": "Against hydroxyls' measured O 1s shifts in eight crystalline hydroxides and oxyhydroxides, r²SCAN's were 14% (0.16 eV) off on average, mostly too small, which passes our bar of 25%. LAK's and HSE06's were 12% off. In amorphous InGaZnO₄, ZnGa₂O₄ and ZnAl₂O₄, seven separations of O 1s from a metal's line, less the same in that metal's own oxide, were 92% (0.23 eV) off in r²SCAN, which misses that bar, though the sources themselves scatter by 0.1 to 0.3 eV. The shifts of metal–metal bonds in GaSe and InSe had the right sign and were 33% too small, but are too few for a test. No shift at a vacancy or a hydride was checked.", "series": "XPS shifts: single H atoms in oxygen vacancies in amorphous In–Ga oxide (In:Ga = 3:1)", "cell": {"name": "cell 8, site 112", "atoms_with_no_defect": "In54 Ga18 O108", "side_Å": 13.25, "film's_density_g/cm³": 6.51}, "charge": "+1", "hydrogen_is": "H on metal", "metals_about_the_vacant_site_in_the_perfect_film": "In3Ga", "atoms_within_4_Å_of_the_defect_or_described_below,_by_their_numbers_in_this_cell,_xyz_in_Å": "the vacant site: -0.45 0.13 0.28; H 179: 0.00 0.00 0.00; In 4: 0.35 1.39 -1.23; In 48: -0.16 -1.96 0.12; Ga 65: -2.80 -0.02 0.95; O 136: -1.91 -1.73 1.42; In 30: -0.46 2.02 2.12; O 86: -0.67 2.79 0.13; O 84: -1.95 0.62 2.54; O 168: -0.83 -2.17 -1.78; O 96: 1.74 -2.20 0.89; O 154: -1.36 1.09 -2.42; O 129: -3.11 1.69 0.23; O 116: 1.87 0.36 -2.44; O 110: 1.60 1.89 2.09; O 95: 3.30 0.28 0.28; O 104: -3.49 -0.98 -0.54; O 157: 2.02 2.75 -0.78; In 39: -1.26 -1.21 3.52; In 52: -1.59 -0.78 -3.17; Ga 68: 3.44 -0.22 -1.46; O 89: 0.79 -0.94 3.68; Ga 55: -2.35 3.60 -0.19", "atoms": [{"line": "O 1s of atom 136", "is": "the most changed O within 4 Å", "neighbours_(and_how_many_O_each_metal_has)": "Ga at 1.98 Å (5 O), In at 2.19 Å (4 O), In at 2.26 Å (6 O), In at 2.30 Å (5 O)", "from_the_defect_Å": 2.63, "in_the_perfect_film": "Ga at 2.10 Å (5 O), In at 2.20 Å (5 O), In at 2.21 Å (5 O), In at 2.21 Å (6 O)", "moved_from_there_Å": 0.13, "initial-state_shift_in_r²SCAN_eV": 0.5, "of_which_the_change_from_the_perfect_film_eV": 0.34, "shift_with_the_hole_eV": {"r²SCAN": 0.34, "LAK": 0.36, "HSE06": 0.36}}, {"line": "In 3d of atom 4", "is": "the nearest metal to an H on metal", "neighbours": "O at 2.10, 2.20, 2.20, 2.20 and 2.39 Å; H at 1.89 Å; nearest metal In at 3.04 Å", "from_the_defect_Å": 1.89, "in_the_perfect_film": "O at 2.11, 2.11, 2.20, 2.20, 2.22 and 2.41 Å; nearest metal In at 3.02 Å", "moved_from_there_Å": 0.05, "initial-state_shift_in_r²SCAN_eV": 0.5, "of_which_the_change_from_the_perfect_film_eV": 0.22, "shift_with_the_hole_eV": {"r²SCAN": 0.33, "LAK": 0.34, "HSE06": 0.35}}], "other_atoms_within_4_Å": {"columns": "the atom (and its neighbours), its distance from the defect in Å, its initial-state shift in r²SCAN, and the change in that from the perfect film, in eV", "rows": ["In 48 (4 O and 1 H, was 5 O) 1.97 0.10 0.37", "Ga 65 (5 O) 2.45 0.40 0.27", "In 30 (5 O, was 6 O) 2.63 0.31 -0.08", "O 86 (In3Ga) 2.67 0.21 0.13", "O 84 (In2Ga, was In3Ga) 2.75 0.43 0.08", "O 168 (In3) 2.93 -0.24 0.00", "O 96 (In2Ga) 2.94 -0.20 0.03", "O 154 (In2Ga) 2.98 0.38 -0.02", "O 129 (Ga3) 3.08 -0.23 0.02", "O 116 (In3Ga) 3.09 0.53 -0.03", "O 110 (In3) 3.24 -0.55 0.05", "O 95 (In2Ga) 3.32 -0.11 0.04", "O 104 (In2Ga) 3.34 -0.26 -0.09", "O 157 (In4) 3.49 0.07 -0.02", "In 39 (6 O) 3.60 0.03 -0.02", "In 52 (4 O) 3.63 0.21 -0.05", "Ga 68 (4 O) 3.74 0.20 0.01", "O 89 (In3) 3.77 -0.14 -0.03", "Ga 55 (5 O) 3.98 -0.01 -0.04"]}, "initial-state_shifts_in_r²SCAN_of_the_cell's_107_O": {"mean_change_from_the_perfect_film_of_the_13_within_4_Å_eV": 0.04, "greatest_eV": {"here": 0.69, "at_the_same_sites_in_the_perfect_film": 0.66}, "number_over_+0.8_eV": {"here": 0, "at_the_same_sites_in_the_perfect_film": 0}}, "rough_addition_to_the_shifts_beside_the_defect_if_it_were_alone,_with_no_background_or_free_carriers,_as_a_point_charge_in_the_film's_calculated_static_permittivity_eV": 0.17, "mean_seconds_for_one_hole_on_16_vCPUs,_with_the_last_two_starting_from_r²SCAN's_orbitals": {"the start in PBEsol": 292, "r²SCAN": 472, "LAK": 618, "HSE06": 2603}, "run_times": ["r²SCAN ground state, with core levels and field gradients, in VASP, 2 runs (180 atoms): 496 to 778 s each on 16 vCPUs (AMD EPYC, Intel Xeon).", "single points with a core hole in r²SCAN, then LAK, then HSE06, in VASP, 2 runs (180 atoms): 3,743 to 4,232 s each on 16 vCPUs (AMD EPYC, Intel Xeon).", "LAK ground state, with core levels and field gradients, in VASP (180 atoms): 917 s on 16 vCPUs (AMD EPYC).", "HSE06 ground state, with core levels and field gradients, in VASP (180 atoms): 3,440 s on 16 vCPUs (AMD EPYC)."]}